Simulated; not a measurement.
{"formula": "Cs2Hg6S7", "space_group": "P4_2nm", "property": "relaxed structure and ground state", "method": {"name": "vdW-DF-cx", "program": "VASP 6.6.1", "in_general": "The crystal is relaxed with density functional theory in VASP, a plane-wave PAW code, using vdW-DF-cx, a nonlocal van der Waals functional, with spin. DFT starts from a learned potential's guess (PET-MAD or PET-OMat) where that lies near the starting structure, and from the starting structure too where the guess goes far. A few collinear magnetic orders are tried wherever a moment survives, and the relaxation keeps the starting symmetry unless such an order lowers it. All this is at 0 K, for perfectly ordered crystals, without zero-point energy, spin–orbit coupling or a Hubbard U. VASP gives the energies, forces and stresses, and our own optimiser moves the atoms and the cell, with the stress corrected for the finite cutoff."}, "structure": {"cell": {"a": 13.988, "c": 4.168}, "sites": [["Cs", "4c", 0.1701, 0.1701, 0], ["Hg", "4c", 0.4012, 0.4012, 0.0985], ["Hg", "8d", 0.0754, 0.6516, 0.0062], ["S", "2a", 0, 0, 0.2702], ["S", "4c", 0.3166, 0.3166, 0.5044], ["S", "8d", 0.0205, 0.3046, 0.5056]], "relaxed_in": "vdW-DF-cx", "starting_structure": "a measured one from the Crystallography Open Database", "before_relaxation": {"space_group": "P4_2nm", "cell": {"a": 14.063, "c": 4.189}, "sites": [["Cs", "4c", 0.1689, 0.1689, 0], ["Hg", "4c", 0.4008, 0.4008, 0.1013], ["Hg", "8d", 0.0741, 0.6525, 0.0085], ["S", "2a", 0, 0, 0.2851], ["S", "4c", 0.3172, 0.3172, 0.5038], ["S", "8d", 0.0207, 0.308, 0.5071]]}}, "values": {"volume_Å3_per_atom": 27.18, "density_g_per_cm3": 6.9, "formation_energy_eV_per_atom": -0.458, "band_gap_eV": 0.68, "least_direct_gap_eV": 0.68, "magnetic_order": "none"}, "measured": ["Measured at 215 K: a = 14.063 Å and c = 4.189 Å (Bugaris and Ibers, Acta Crystallographica E, 2008; COD 2219453). The relaxed volume is 1.6% smaller. In the measured cell, the relaxed fractional coordinates put every atom within 0.06 Å of its measured place."], "notes_on_the_results": {"notes": ["Relaxed Cs₂Hg₆S₇: space group P4_2nm, 30 atoms in the primitive cell, 27.18 Å³ per atom, 6.90 g/cm³", "Neighbours: Cs has 7 S at 3.49 to 3.58 Å. Hg1 has 3 S (1 at 2.38, 1 at 2.39 and 1 at 2.99 Å, the nearest two 170° apart) [HgS₃, flat, with angles of 89, 101 and 170°; 3 more S at 3.35 to 3.41 Å]. Hg2 has 4 S at 2.49 to 2.76 Å [HgS₄, with angles of 95, 104, 109 and 122°]. S1 has 2 Hg at 2.39 Å (110° apart) and 2 Cs at 3.55 Å. S2 has 4 Hg (1 at 2.38, 2 at 2.76 and 1 at 2.99 Å) and 2 Cs at 3.56 and 3.58 Å. S3 has 3 Hg (1 at 2.49, 1 at 2.55 and 1 at 2.56 Å) and 2 Cs at 3.49 and 3.52 Å. The shortest Hg–Hg distance is 3.90 Å.", "Formation energy: −0.458 eV per atom, from bcc Cs (space group Im-3m), β-Hg (space group I4/mmm; vdW-DF-cx puts this form 13 meV per atom lower than α-Hg) and orthorhombic S₈ (space group Fddd).", "Magnetism: no moments survive from a start with parallel spins.", "Band gap (vdW-DF-cx): 0.68 eV, direct, at Γ."]}, "run_times": {"this_calculation": ["VASP, vdW-DF-cx single point, 2 runs (30 atoms): 2.9 min (6 k-points, spin-polarised, light settings) and 6.0 min (32 k-points) on 32 vCPUs (AMD EPYC).", "The learned potential PET-OMat, finite-difference Hessian to precondition DFT's relaxation (30 atoms): 12 s on 4 vCPUs (AMD EPYC).", "VASP, vdW-DF-cx relaxation (30 atoms, 12 k-points, 4 steps): 12 min on 32 vCPUs (AMD EPYC).", "VASP, vdW-DF-cx single point with band energies (30 atoms, 32 k-points, bands at 68 k-points): 19 min on 32 vCPUs (AMD EPYC).", "Together these used 22 vCPU-hours."]}}